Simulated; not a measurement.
{"formula": "Tl2NpTa3O12", "space_group": "R-3m", "property": "refractive index and optical absorption", "method": {"name": "r²SCAN by independent particles, moved to HSE06's gap, without excitons, local fields, phonons or spin–orbit coupling", "program": "dft", "known_error": "In our tests on 54 crystals with direct gaps over 1.2 eV, it missed the refractive index measured below the gap by 3% on average, while Abbe numbers were about a quarter too high, and absorption near the edge was often only half the measured."}, "notes": ["The onsets share the error of HSE06's gap. In our three tests on gaps that end in an empty f level, HSE06 without spin–orbit coupling lay 0 to 1.1 eV above the measured optical gap.", "Coordinates of k are in the reciprocal axes of the conventional cell.", "The remaining notes are on the crystal's structure and ground state.", "Where empty 5f levels set the gap, that in r²SCAN can be far narrower than a hybrid functional's, and we haven't tested it against measurement.", "With spin–orbit coupling a gap in r²SCAN is usually too narrow, so it needn't be nearer the real one than the gap without."], "caution": "Some of these results are doubtful; see the notes after them.", "structure": {"cell": {"a": 7.379, "c": 18.807}, "sites": [["Tl", "6c", 0, 0, 0.4054], ["Np", "3a", 0, 0, 0], ["Ta", "9d", 0.5, 0, 0.5], ["O", "18h", 0.1267, 0.8733, 0.1853], ["O", "18h", 0.1266, 0.8734, 0.937]], "relaxed_in": "r²SCAN", "starting_structure": "a calculated one from the Alexandria database"}, "values": {"refractive_index_at_long_wavelengths": 2.15, "electronic_permittivity": 4.62, "refractive_index_at_589_nm": 2.24, "refractive_index_at_589_nm_by_polarisation": {"across c": 2.23, "along c": 2.26}, "birefringence_at_long_wavelengths": 0.015, "birefringence_at_589_nm": 0.027, "abbe_number": null, "onset_of_direct_absorption_at_1_per_μm_eV": 3.45, "onset_above_band_gap_eV": 0.99, "onset_of_direct_absorption_at_10_per_μm_eV": 3.86, "direct_absorption_at_589_nm_per_μm": 0, "efficiency_of_an_ideal_solar_cell_0.5_μm_thick_by_direct_absorption_percent": 2.3}, "ground_state": {"method": "r²SCAN", "program": "dft", "energy_above_hull_meV_per_atom": 70, "magnetic_order": "none"}, "notes_on_the_results": {"notes": ["Every transition is moved up by 1.57 eV, which makes the least direct gap 2.47 eV, as in HSE06. That is also its band gap.", "The transition across r²SCAN's least direct gap, at a point near k = (0.11, 0.03, 1.5), is forbidden or nearly so: its Kane energy 2|p|²/m is under 0.01 eV. The first transition at that point whose mean Kane energy is 1 eV or more lies 2.60 eV higher.", "Direct absorption that is under 1 per μm, but can still matter in a thick piece, begins at the least direct gap of 2.47 eV.", "The polarisations' onsets lie close together: their spread, from where one reaches 1 per μm to where all do, is 0.07 eV.", "Up to 9 eV, the mean ε₂, smoothed by 0.1 eV, has peaks of 4.2 at 4.1 eV and 8.3 at 7.2 eV.", "The mean index rises by 0.0785 from 656 to 486 nm, for an Abbe number of 15.8, which doesn't count, since the crystal absorbs at or near those wavelengths.", "Sunlight (AM1.5G) offers 6.6 mA/cm² above the band gap of 2.47 eV, of which a film 500 nm thick on a mirror, with no reflection at its front, absorbs 1.2. With only the radiative loss of a perfect absorber with that gap, a film's efficiency would be 2.3%. That is as uncertain as the absorption near the edge.", "The shift exceeds the gap that it corrects, so the strength of the absorption near the edge is uncertain. With an empty 5f shell, the real absorption can begin far under HSE06's gap. UO₃'s begins about 1 eV under it (Wei et al., Chem. Sci. 16, 6744, 2025), and uranyl salts absorb from 2.5 eV (Skrodzki et al., Sci. Rep. 8, 11629, 2018), though our HSE06 gives UO₂F₂ a gap of 5.0 eV. If p, d or f levels of Tl and Np form a band edge, spin–orbit coupling mixes them, which can brighten a weak or forbidden transition, though not one that parity forbids. r²SCAN misplaces the f levels of Np, so the transitions from or to them are unreliable.", "Spin–orbit coupling, which is left out, narrows the least direct gap by 0.28 eV, and may move the onsets by as much. A solar cell's efficiency could be far from this one."]}, "run_times": {"this_property": ["HSE06 single point with band energies (18 atoms, 4×4×4 k-mesh, bands at 1 k-point): 1.8 min on 16 vCPUs (Intel Xeon).", "r²SCAN single point with independent-particle optics, 2 runs (18 atoms, 5×5×5 k-mesh): 45 s (1 k-point for the optics, 52 empty bands) and 34 min (88 empty bands, k·p interpolation between the k-points) on 4 vCPUs (Intel Xeon).", "Together these used 2.8 vCPU-hours."]}}